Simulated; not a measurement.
{"formula": "BiGeF5", "space_group": "P1", "property": "large polarons", "method": {"name": "r²SCAN, by Fröhlich's model and Feynman's solution of it, from the band masses, the Born charges and the vibrations at Γ", "program": "dft", "known_error": "In our tests on six simple semiconductors and halides, the electrons' coupling lay within 20% of the value that follows from measurements in five (listed by Devreese, arXiv:cond-mat/0004497) and was half of it in CuCl (whose measured phonon we took from memory), and holes, edges of d or f bands and compounds of Pb, Bi or Po weren't tested."}, "notes": ["Spin–orbit coupling is left out. Where an edge is made of the levels of Bi, other than s levels, it can change that carrier's mass severalfold, and the other values change with the mass.", "Masses are in electron masses, at the polar phonons' energy from each band edge, and α is the Fröhlich coupling. The model leaves out short-range forces, which can trap a carrier whatever its α.", "Here k is in the reciprocal vectors of the cell that is given.", "The remaining notes are on the crystal's structure and ground state.", "Without spin–orbit coupling, the gap in r²SCAN of a compound of Pb, Bi or Po can be far wider than the real one, as it is in PbTe and Bi₂Te₃.", "With spin–orbit coupling a gap in r²SCAN is usually too narrow, so it needn't be nearer the real one than the gap without."], "caution": "Some of these results are doubtful; see the notes after them.", "structure": {"cell": {"a": 4.938, "b": 6.8, "c": 7.163, "alpha": 97.31, "beta": 107.9, "gamma": 93.8}, "sites": [["Bi", "1a", 0, 0, 0], ["Bi", "1a", 0.4874, 0.4942, 0.0231], ["Ge", "1a", 0.1819, 0.736, 0.4634], ["Ge", "1a", 0.7424, 0.2378, 0.561], ["F", "1a", 0.0941, 0.2777, 0.7887], ["F", "1a", 0.1046, 0.9684, 0.3376], ["F", "1a", 0.0682, 0.8384, 0.6738], ["F", "1a", 0.1177, 0.6597, 0.0518], ["F", "1a", 0.3078, 0.3032, 0.1862], ["F", "1a", 0.5937, 0.4268, 0.6988], ["F", "1a", 0.6308, 0.0429, 0.6954], ["F", "1a", 0.6102, 0.8367, 0.9966], ["F", "1a", 0.7506, 0.2293, 0.0717], ["F", "1a", 0.7841, 0.6256, 0.3326]], "relaxed_in": "r²SCAN", "starting_structure": "a calculated one from the Alexandria database"}, "values": {"electron_frohlich_coupling": 6.09, "electron_polaron_binding_meV": null, "electron_polaron_mass_m_e": null, "hole_frohlich_coupling": 9.69, "hole_polaron_binding_meV": null, "hole_polaron_mass_m_e": null, "mean_longitudinal_polar_phonon_meV": 45}, "ground_state": {"method": "r²SCAN", "program": "dft", "energy_above_hull_meV_per_atom": 47, "magnetic_order": "none"}, "notes_on_the_results": {"notes": ["ε∞ is 2.93 and ε₀ is 15.6, and 1/ε∞ − 1/ε₀, as a mean over directions, is 0.274. The longitudinal polar modes that screen most lie between 23 and 69 meV.", "Electrons, at the zone-boundary point k = (0.5, −0.5, 0): the conductivity mass is 1.4, and α uses ⟨√m⟩² = 1.6. Summed over the polar modes, α is 6.09, and with a mean phonon of 45 meV the length √(ħ/2mω) is 7.4 Å. The polaron is bound by 308 meV, and its mass is 22. With the band's anisotropy, the coupling is taken to add to the polaron's mass as α = 7.15 would in a round band. By direction and band, the masses run from about 0.88 to 5.0 or more, so one mass stands for them only roughly. The polaron's binding and mass count as no value, since so strongly coupled a carrier may well trap itself and hop, which a large polaron's model doesn't describe. Another valley at a point near k = (−0.46, 0.45, 0.46), 0.10 eV further from the gap, is left out.", "Holes, at the zone-boundary point k = (0, 0, 0.5): the conductivity mass is 3.5, and α uses ⟨√m⟩² = 3.9. Summed over the polar modes, α is 9.69, and with a mean phonon of 45 meV the length √(ħ/2mω) is 4.6 Å. The polaron is bound by 579 meV, and its mass is 680. With the band's anisotropy, the coupling is taken to add to the polaron's mass as α = 11.10 would in a round band. By direction and band, the masses run from about 2.1 to 12 or more, so one mass stands for them only roughly. The polaron's binding and mass count as no value, since so strongly coupled a carrier may well trap itself and hop, which a large polaron's model doesn't describe. Another valley at the zone-boundary point k = (0.5, 0, 0), 0.06 eV further from the gap, is left out.", "The remaining notes are on the crystal's structure and ground state.", "The crystal's relaxation moved far from the starting structure."]}, "run_times": {"this_property": ["r²SCAN DFPT Γ-point phonons, permittivity and Born charges with their ground state (14 atoms, 45 k-points, further k-points of its own for the field's response): 42 s on 16 vCPUs (AMD EPYC).", "r²SCAN single point with band energies, 2 runs (14 atoms, 45 k-points, bands at 189 k-points): 16 to 18 s each on 16 vCPUs (AMD EPYC).", "r²SCAN single point with band energies, 6 runs (14 atoms, 45 k-points): from 14 s (bands at 7 k-points) to 22 s (bands at 30 k-points) on 4 vCPUs (AMD EPYC), summing to 99 s.", "Together these used 27 vCPU-minutes."]}}